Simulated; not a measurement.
{"formula": "LaI2F", "space_group": "R3m", "property": "band gap", "method": {"name": "HSE06, without phonons or spin–orbit coupling, but for the values that name the coupling", "program": "dft", "known_error": "In our tests on 150 semiconductors to which it gave 1 to 4 eV, HSE06 missed the measured gap by 0.3 eV on average, and was up to about 1 eV too narrow in ionic ones."}, "notes": ["The change that spin–orbit coupling makes to the gap is from HSE06 made self-consistent with it.", "In our tests on 16 gaps under 4 eV, HSE06 with the coupling was 0.2 eV narrower than measured on average, and it can be 1 eV narrower in an ionic crystal."], "values": {"band_gap_eV": 3.71, "gap_type": "direct", "valence_top_at": "Γ", "conduction_bottom_at": "Γ", "least_direct_gap_eV": 3.71, "band_gap_with_spin_orbit_eV": 3.35, "least_direct_gap_with_spin_orbit_eV": 3.35}, "structure": {"cell": {"a": 4.279, "c": 23.621}, "sites": [["La", "3a", 0, 0, 0], ["I", "3a", 0, 0, 0.2391], ["I", "3a", 0, 0, 0.4276], ["F", "3a", 0, 0, 0.6667]], "relaxed_in": "r²SCAN+rVV10", "starting_structure": "a calculated one from the Alexandria database"}, "ground_state": {"method": "r²SCAN+rVV10", "program": "dft", "energy_above_hull_meV_per_atom": 0, "band_gap_eV": 3.0, "band_gap_with_spin_orbit_eV": 2.67, "magnetic_order": "none"}, "run_times": {"this_property": ["HSE06 single point with band energies (4 atoms, 81 k-points, bands at 3 k-points): 14 s on 16 vCPUs (Intel Xeon).", "HSE06 single point (4 atoms, 32 k-points): 10 s on 16 vCPUs (Intel Xeon).", "HSE06+SOC single point (4 atoms, 32 k-points): 42 s on 16 vCPUs (Intel Xeon).", "Together these used 18 vCPU-minutes."]}}